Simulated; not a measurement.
{"material": "amorphous SiO₂/largely crystalline HfO₂ with an oxide layer of 50% B and 50% Mg", "family": "dipole layers between amorphous silica and largely crystalline hafnia", "design": {"dopant": "Mg", "codopant": "B", "share": 50}, "added_cations_1e14_per_cm2": {"B": 3.63, "Mg": 3.63}, "method": "Learned potentials made this structure. NEP89 quenched the two films, and PET-MAD relaxed them, and then, with every mass set to 25 u, melted the middle of the stack at 5000 K, held it at 3200 K for 4.5 ps, cooled it to 1400 K in 9 ps and then to 100 K, and relaxed it. r²SCAN at 500 eV (PAW, Γ point, dipole correction) then relaxed it for up to 12 steps, towards 0.12 eV/Å. Atoms tagged 0 stayed where the potentials put them, and those tagged 2 moved as one body. The undoped stacks' and crystalline oxides' values were calculated beforehand in the DFT code, with the same PAW files. A threshold shift is the vacuum step of a blank, which is the same stack with a layer of HfO₂, less this stack's.", "check_against_measurements": "This method missed its check: for six elements, differences between mean shifts were 0.32 V off, where 0.25 was allowed and predicting no change gives 0.44. That supports a large change's direction, and not its size. The other quantities are unchecked.", "limits": "There is no silicon channel, gate metal or fixed charge, and the layer was put at the interface by hand. The potentials have no explicit long-range electrostatics. PET-MAD's energies favour large dipoles more than r²SCAN's do, so it probably exaggerates differences between layers. The slab's free faces can set its gap. The melt's height is fixed by an assumed volume for each oxide, which the added thickness mostly repeats.", "note": "This is one small glass. Its step scatters from glass to glass by 0.6 to 1.2 V, depending on the layer, so only the mean of many is a prediction. A state's shares are as the DFT code divides it among the atoms, and another division would give other shares.", "zero_of_the_shifts": "The blank only adds HfO₂ to HfO₂, which should shift nothing, yet its vacuum step lies 0.26 ± 0.05 V from that of the stack with no layer, for an unknown cause. So the zero of these shifts is unsure by about that much, and those from the blank were mostly more negative than the measured ones. This layer's mean shift is negative from the blank and positive from the stack with no layer, so the calculation doesn't show which way it moves a threshold.", "threshold_shift_of_all_cells_V": {"mean": -0.23, "standard_error": 0.079, "cells": 127, "mean_from_the_stack_with_no_layer": 0.039}, "r2SCAN": {"vacuum_step_hafnia_less_silica_eV": -2.237, "slab_gap_eV": 3.662, "highest_filled_state_shares": {"Si": 0.01, "O": 0.93, "Hf": 0.0, "Mg": 0.02, "B": 0.04}, "lowest_empty_state_shares": {"Si": 0.0, "O": 0.39, "Hf": 0.61, "Mg": 0.0, "B": 0.0}, "threshold_shift_V": 0.543, "largest_force_left_eV_per_angstrom": 0.078, "dopants": {"B": {"effective_coordination_number": 3.0, "oxygen_bond_angstrom": 1.39, "share_of_its_oxygens_on_Si": 0.33, "share_of_its_oxygens_on_Hf": 0.5}, "Mg": {"effective_coordination_number": 4.16, "oxygen_bond_angstrom": 2.012, "share_of_its_oxygens_on_Si": 0.6, "share_of_its_oxygens_on_Hf": 0.4}}, "Si_O_Si_bridges": 40, "oxygens_on_one_Si": 16, "O_O_bonds": 0}, "structure_from_the_learned_potentials": {"cell_angstrom": [10.5, 10.5, 28.0], "elements": "Si O O O O O Si O O O O O Si Si O Si O O O Si O O O Si O Si Si Si O O Si Si O Si Si Si O O O Si Si O Si O O Si O O O O O Si O Si O O O O Si O Si O Si O O O O O O O O O O O O O O O Hf Hf O O O O O Hf Hf Hf Hf O O O O O O O Hf O Hf Hf O Hf O Hf Hf O O O O O Hf O O O O O O Hf O O O Hf O O Hf Hf O Hf O O Hf O Hf Hf O Hf O O O O O O Hf Hf Mg O O O B O B Mg B O B O Mg O O Mg O O", "tags": "110111110011111110000100100001110110001000001000001010101010001011100111111222121221212111212211212222212221112112122112121111122212212211122211111111111111111111", "positions_angstrom": [[0.09, 2.297, 11.355], [0.497, 6.077, 12.599], [5.498, 1.942, 7.571], [4.416, 10.254, 10.765], [7.817, 8.522, 14.496], [3.441, 8.003, 9.62], [2.448, 6.797, 9.219], [1.797, 2.382, 15.623], [8.62, 5.064, 6.472], [3.021, 6.167, 7.778], [1.037, 1.575, 12.433], [7.519, 3.69, 10.259], [4.713, 8.754, 10.253], [7.488, 2.55, 11.381], [7.623, 3.508, 18.077], [9.479, 5.478, 13.15], [6.498, 6.062, 11.04], [2.45, 4.68, 5.569], [6.457, 4.384, 7.801], [3.416, 8.642, 6.033], [3.221, 0.674, 7.212], [8.235, 5.853, 9.03], [1.993, 8.897, 6.829], [6.089, 3.212, 6.749], [6.312, 10.452, 16.186], [8.752, 9.887, 7.094], [2.376, 6.126, 6.263], [6.188, 8.374, 7.584], [5.011, 3.895, 5.746], [0.553, 3.824, 11.074], [1.458, 5.018, 11.699], [4.761, 1.318, 11.01], [9.232, 0.253, 5.794], [7.802, 5.277, 10.479], [4.737, 0.075, 15.724], [0.744, 7.982, 7.355], [3.233, 3.182, 7.564], [9.786, 8.64, 7.266], [1.021, 7.507, 8.878], [7.53, 5.58, 7.588], [8.826, 3.444, 6.373], [0.48, 1.343, 7.412], [0.002, 1.269, 5.852], [3.533, 9.895, 5.002], [2.211, 5.774, 10.456], [3.462, 3.5, 5.965], [7.404, 2.807, 5.902], [4.726, 8.61, 6.966], [8.807, 0.345, 8.413], [3.287, 2.171, 5.058], [5.028, 8.024, 11.649], [3.953, 1.818, 8.113], [9.007, 2.074, 11.845], [2.821, 0.724, 5.605], [2.847, 5.28, 15.625], [9.991, 2.781, 5.445], [6.407, 1.439, 10.917], [9.069, 2.975, 7.915], [6.374, 7.295, 12.085], [6.768, 6.92, 7.166], [9.789, 1.638, 8.472], [0.836, 6.633, 6.425], [0.33, 1.793, 16.079], [7.237, 9.408, 6.92], [3.958, 1.925, 9.713], [0.026, 1.664, 9.879], [2.414, 4.458, 12.87], [3.229, 7.18, 5.352], [1.272, 0.677, 5.091], [8.868, 5.419, 11.641], [3.21, 7.408, 14.095], [5.959, 8.64, 9.184], [1.374, 3.635, 18.189], [9.261, 5.404, 19.324], [3.858, 0.302, 17.117], [10.081, 5.339, 22.948], [2.024, 5.345, 22.988], [7.592, 3.597, 21.18], [7.542, 8.77, 16.657], [0.876, 0.089, 22.568], [7.195, 2.33, 15.262], [10.118, 3.589, 20.991], [2.025, 8.838, 22.988], [6.211, 5.549, 19.0], [4.826, 5.351, 22.93], [10.105, 10.395, 18.831], [3.456, 8.844, 21.453], [7.652, 1.708, 17.086], [2.589, 5.292, 17.551], [3.825, 8.813, 19.383], [4.827, 1.85, 22.931], [8.813, 8.822, 19.361], [10.118, 7.091, 20.992], [4.867, 7.096, 20.971], [10.08, 1.125, 14.846], [6.164, 1.539, 18.51], [8.709, 5.347, 21.476], [4.424, 1.442, 14.948], [8.709, 1.847, 21.475], [0.876, 7.092, 22.57], [7.594, 7.099, 21.18], [6.117, 0.099, 22.563], [4.826, 8.848, 22.927], [10.125, 7.314, 18.94], [0.878, 3.59, 22.57], [2.338, 0.091, 21.17], [4.866, 3.594, 20.975], [9.395, 9.617, 13.003], [8.4, 6.237, 14.1], [3.486, 5.629, 19.347], [6.119, 3.598, 22.563], [8.702, 10.437, 17.276], [4.125, 3.614, 17.618], [7.266, 5.348, 22.992], [3.502, 1.539, 19.327], [2.341, 3.594, 21.173], [10.081, 8.847, 22.947], [5.6, 2.831, 14.08], [9.175, 1.778, 19.33], [2.028, 1.84, 22.988], [9.328, 7.587, 16.979], [6.119, 7.098, 22.56], [4.131, 6.78, 17.126], [9.65, 2.742, 16.766], [2.729, 2.108, 17.566], [4.63, 6.389, 15.188], [0.841, 8.873, 18.861], [3.458, 1.843, 21.456], [7.269, 1.85, 22.998], [7.59, 0.1, 21.181], [5.741, 3.684, 18.915], [7.266, 8.85, 22.993], [3.457, 5.346, 21.455], [4.895, 10.436, 18.87], [2.338, 7.094, 21.168], [8.708, 8.849, 21.474], [0.864, 0.959, 17.458], [7.076, 3.158, 12.811], [7.658, 8.274, 12.119], [4.865, 0.097, 20.974], [10.086, 1.84, 22.944], [10.117, 0.087, 20.989], [5.006, 7.117, 18.883], [9.773, 3.597, 18.692], [1.739, 6.034, 14.2], [0.354, 6.969, 15.158], [6.13, 6.884, 13.648], [5.162, 4.554, 14.705], [10.478, 6.968, 16.382], [4.337, 2.077, 12.397], [8.363, 8.864, 13.176], [8.814, 2.511, 13.998], [7.338, 7.08, 14.527], [2.189, 9.634, 14.018], [3.145, 8.788, 14.311], [0.765, 6.344, 17.461], [0.508, 10.409, 13.523], [4.346, 9.179, 15.01], [6.17, 8.76, 18.205], [2.425, 2.557, 13.474], [9.852, 4.087, 13.817], [6.703, 7.011, 15.869]]}, "structure_after_r2SCAN": {"cell_angstrom": [10.5, 10.5, 28.0], "elements": "Si O O O O O Si O O O O O Si Si O Si O O O Si O O O Si O Si Si Si O O Si Si O Si Si Si O O O Si Si O Si O O Si O O O O O Si O Si O O O O Si O Si O Si O O O O O O O O O O O O O O O Hf Hf O O O O O Hf Hf Hf Hf O O O O O O O Hf O Hf Hf O Hf O Hf Hf O O O O O Hf O O O O O O Hf O O O Hf O O Hf Hf O Hf O O Hf O Hf Hf O Hf O O O O O O Hf Hf Mg O O O B O B Mg B O B O Mg O O Mg O O", "tags": "110111110011111110000100100001110110001000001000001010101010001011100111111222121221212111212211212222212221112112122112121111122212212211122211111111111111111111", "positions_angstrom": [[0.16, 2.136, 11.321], [0.558, 5.875, 12.547], [5.498, 1.942, 7.571], [4.421, 10.148, 10.798], [7.998, 8.219, 14.434], [3.476, 7.897, 9.711], [2.448, 6.76, 9.213], [1.99, 2.084, 15.506], [8.62, 5.064, 6.472], [3.021, 6.167, 7.778], [1.141, 1.394, 12.348], [7.615, 3.506, 10.211], [4.762, 8.659, 10.284], [7.568, 2.374, 11.341], [7.844, 3.158, 17.992], [9.583, 5.216, 13.099], [6.525, 5.855, 10.985], [2.45, 4.68, 5.569], [6.457, 4.384, 7.801], [3.416, 8.642, 6.033], [3.221, 0.674, 7.212], [8.272, 5.772, 9.028], [1.993, 8.897, 6.829], [6.089, 3.212, 6.749], [6.512, 10.092, 16.127], [8.752, 9.887, 7.094], [2.376, 6.126, 6.263], [6.188, 8.374, 7.584], [5.011, 3.895, 5.746], [0.599, 3.665, 11.023], [1.514, 4.862, 11.611], [4.809, 1.201, 10.997], [9.232, 0.253, 5.794], [7.858, 5.102, 10.437], [4.946, -0.269, 15.651], [0.744, 7.982, 7.355], [3.233, 3.182, 7.564], [9.786, 8.64, 7.266], [1.045, 7.515, 8.881], [7.53, 5.58, 7.588], [8.826, 3.444, 6.373], [0.48, 1.343, 7.412], [0.002, 1.269, 5.852], [3.533, 9.895, 5.002], [2.207, 5.661, 10.379], [3.462, 3.5, 5.965], [7.404, 2.807, 5.902], [4.726, 8.61, 6.966], [8.807, 0.345, 8.413], [3.287, 2.171, 5.058], [5.184, 7.934, 11.656], [3.953, 1.818, 8.113], [9.078, 1.858, 11.806], [2.821, 0.724, 5.605], [3.004, 5.002, 15.504], [9.991, 2.781, 5.445], [6.456, 1.283, 10.895], [9.069, 2.975, 7.915], [6.483, 7.091, 12.028], [6.768, 6.92, 7.166], [9.789, 1.638, 8.472], [0.836, 6.633, 6.425], [0.541, 1.465, 15.968], [7.237, 9.408, 6.92], [4.003, 1.848, 9.722], [0.079, 1.55, 9.841], [2.519, 4.3, 12.739], [3.229, 7.18, 5.352], [1.272, 0.677, 5.091], [8.906, 5.218, 11.62], [3.376, 7.13, 13.968], [5.977, 8.595, 9.189], [1.601, 3.267, 18.076], [9.488, 5.048, 19.238], [4.051, -0.112, 17.041], [10.332, 4.977, 22.845], [2.275, 4.983, 22.884], [7.843, 3.235, 21.076], [7.758, 8.434, 16.59], [1.127, -0.273, 22.465], [7.379, 1.998, 15.189], [10.369, 3.227, 20.888], [2.276, 8.476, 22.884], [6.418, 5.186, 18.916], [5.076, 4.989, 22.826], [10.344, 10.044, 18.715], [3.707, 8.482, 21.35], [7.882, 1.366, 16.992], [2.796, 4.936, 17.427], [4.055, 8.453, 19.295], [5.078, 1.488, 22.828], [9.049, 8.47, 19.256], [10.369, 6.729, 20.888], [5.118, 6.734, 20.868], [10.268, 0.822, 14.739], [6.382, 1.189, 18.41], [8.96, 4.985, 21.372], [4.646, 1.149, 14.978], [8.959, 1.485, 21.372], [1.127, 6.73, 22.467], [7.845, 6.737, 21.077], [6.368, -0.263, 22.46], [5.076, 8.486, 22.824], [10.353, 6.956, 18.844], [1.128, 3.228, 22.467], [2.589, -0.271, 21.066], [5.116, 3.232, 20.872], [9.593, 9.296, 12.947], [8.539, 5.918, 14.117], [3.692, 5.272, 19.244], [6.369, 3.236, 22.459], [8.932, 10.093, 17.176], [4.334, 3.266, 17.49], [7.516, 4.986, 22.889], [3.731, 1.195, 19.216], [2.591, 3.232, 21.07], [10.332, 8.485, 22.844], [5.752, 2.572, 14.071], [9.421, 1.422, 19.229], [2.278, 1.478, 22.884], [9.526, 7.239, 16.907], [6.369, 6.736, 22.456], [4.305, 6.453, 17.036], [9.862, 2.4, 16.672], [2.976, 1.742, 17.431], [4.792, 6.132, 15.094], [1.066, 8.514, 18.753], [3.708, 1.481, 21.352], [7.519, 1.488, 22.894], [7.841, -0.262, 21.078], [5.953, 3.328, 18.798], [7.516, 8.488, 22.89], [3.707, 4.984, 21.352], [5.124, 10.071, 18.77], [2.588, 6.732, 21.065], [8.959, 8.487, 21.371], [1.085, 0.602, 17.319], [7.17, 2.98, 12.771], [7.819, 7.995, 12.063], [5.116, -0.265, 20.871], [10.336, 1.478, 22.841], [10.367, -0.275, 20.885], [5.213, 6.754, 18.776], [10.004, 3.251, 18.585], [1.899, 5.794, 14.091], [0.544, 6.711, 15.079], [6.284, 6.616, 13.581], [5.354, 4.282, 14.734], [10.671, 6.646, 16.3], [4.416, 1.922, 12.417], [8.544, 8.565, 13.115], [8.97, 2.233, 13.938], [7.49, 6.788, 14.473], [2.405, 9.374, 13.837], [3.338, 8.511, 14.154], [0.957, 5.974, 17.352], [0.707, 10.153, 13.371], [4.548, 8.876, 14.87], [6.389, 8.403, 18.146], [2.523, 2.41, 13.358], [10.004, 3.81, 13.718], [6.847, 6.728, 15.814]]}, "run_times": ["melt and quench of 2 cells with the learned potential PET-MAD, 64 runs (162 atoms): 2,674 to 4,575 s each on 4 vCPUs (AMD EPYC, Intel Xeon).", "r²SCAN relaxation, 128 runs (162 atoms): 99 to 1,332 s each on 16 vCPUs (AMD EPYC, Intel Xeon).", "HSE06 single point, 4 runs (162 atoms): 365 to 832 s each on 16 vCPUs (AMD EPYC, Intel Xeon)."]}